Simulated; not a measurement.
{"formula": "RhIrCu", "space_group": "P4/nmm", "property": "plasma frequency and Fermi velocity", "method": {"name": "r²SCAN", "program": "The DFT code and BoltzTraP2 26.3.1", "known_error": "In our tests on 28 metals, its plasma frequencies missed the measured ones by 13% in the median and were mostly too high, most of all in the magnets Fe and FeSn, at 1.7 and 2.6 times the measured."}, "notes": ["BoltzTraP2 interpolated the bands from 598 irreducible k-points. The sums over the Fermi surface are at 300 K, without spin–orbit coupling. The plasma frequency is Drude's, unscreened. All electrons are taken to have one mean free path λ, which isn't calculated. Correlations that make electrons heavier are left out."], "values": {"plasma_frequency_eV": 6.69, "rms_fermi_velocity_1e5_m_per_s": 5.23, "resistivity_times_mean_free_path_1e-16_ohm_m2": 6.12, "lowest_plasma_frequency_eV": 5.38, "highest_plasma_frequency_eV": 7.26, "resistivity_times_mean_free_path_along_best_axis_1e-16_ohm_m2": 5.1, "resistivity_times_mean_free_path_along_worst_axis_1e-16_ohm_m2": 10.1}, "structure": {"origin_choice": 2, "cell": {"a": 2.709, "c": 10.774}, "sites": [["Rh", "2c", 0.25, 0.25, 0.2378], ["Ir", "2c", 0.25, 0.25, 0.5887], ["Cu", "2c", 0.25, 0.25, 0.9273]], "relaxed_in": "r²SCAN", "starting_structure": "a calculated one from the Alexandria database"}, "ground_state": {"method": "r²SCAN", "program": "dft", "energy_above_hull_meV_per_atom": 20, "magnetic_order": "none"}, "notes_on_the_results": {"notes": ["The plasma frequency is 7.26 eV in the ab plane and 5.38 along c, with a root mean square of 6.69. On their own k-mesh, these sums have 0.83 states per eV and atom at the Fermi level.", "The resistivity times λ is 5.10 × 10⁻¹⁶ Ω m² in the ab plane and 10.1 along c, with a harmonic mean of 6.12."]}, "run_times": {"this_property": ["r²SCAN single point with band energies, 4 runs (6 atoms, 600 k-points): from 9 s (bands at 98 k-points) to 28 s (bands at 320 k-points) on 4 vCPUs (AMD EPYC), summing to 74 s.", "r²SCAN single point with band energies (6 atoms, 600 k-points, bands at 598 k-points): 11 s on 16 vCPUs (AMD EPYC).", "BoltzTraP2, band interpolation and Boltzmann transport, 3 runs (6 atoms, 10 bands): from 8 s (98 irreducible k-points) to 11 s (598 irreducible k-points) on 4 vCPUs (AMD EPYC), summing to 29 s.", "Together these used 9.8 vCPU-minutes."]}}